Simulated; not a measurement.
{"formula": "CrCo2Ni6", "space_group": "Fmmm", "property": "plasma frequency and Fermi velocity", "method": {"name": "r²SCAN", "program": "The DFT code and BoltzTraP2 26.3.1", "known_error": "In our tests on 28 metals, its plasma frequencies missed the measured ones by 13% in the median and were mostly too high, most of all in the magnets Fe and FeSn, at 1.7 and 2.6 times the measured."}, "notes": ["BoltzTraP2 interpolated the bands from 2494 irreducible k-points. The sums over the Fermi surface are at 300 K, without spin–orbit coupling. The plasma frequency is Drude's, unscreened. All electrons are taken to have one mean free path λ, which isn't calculated. Correlations that make electrons heavier are left out.", "These are the figures of the magnetic order that is given, and can change much with that order.", "The remaining notes are on the crystal's structure and ground state.", "r²SCAN puts the magnetic metals Cr, Fe and Co too low in energy beside many of their compounds, so one that has been made can seem unstable, most of all where that element is among its competing phases.", "r²SCAN can give a metal moments that are too large, or that the real one lacks, and can choose the wrong order."], "values": {"plasma_frequency_eV": 4.6, "rms_fermi_velocity_1e5_m_per_s": 3.35, "resistivity_times_mean_free_path_1e-16_ohm_m2": 9.42, "lowest_plasma_frequency_eV": 4.24, "highest_plasma_frequency_eV": 4.94, "resistivity_times_mean_free_path_along_best_axis_1e-16_ohm_m2": 8.05, "resistivity_times_mean_free_path_along_worst_axis_1e-16_ohm_m2": 11.7, "spin_polarisation_of_current_percent": 20}, "structure": {"cell": {"a": 3.492, "b": 10.496, "c": 10.592}, "sites": [["Cr", "4a", 0, 0, 0], ["Co", "8h", 0, 0.328, 0], ["Ni", "8i", 0, 0, 0.3331], ["Ni", "16m", 0, 0.1673, 0.1664]], "relaxed_in": "r²SCAN", "starting_structure": "a calculated one from the Alexandria database"}, "ground_state": {"method": "r²SCAN", "program": "dft", "energy_above_hull_meV_per_atom": 52, "magnetic_order": "ferrimagnetic"}, "notes_on_the_results": {"notes": ["The plasma frequency is 4.94 eV along a, 4.60 along b and 4.24 along c, with a root mean square of 4.60.", "The resistivity times λ is 8.05 × 10⁻¹⁶ Ω m² along a, 9.22 along b and 11.7 along c, with a harmonic mean of 9.42.", "The mean plasma frequency is 3.56 eV for the majority spin and 2.91 eV for the minority spin, which add in squares. In these sums the two spins have 0.13 and 0.65 states per eV and atom, with root-mean-square velocities of 6.33 and 2.32 × 10⁵ m/s. With one relaxation time, the current's spin polarisation is 20%, in favour of the majority spin."]}, "run_times": {"this_property": ["r²SCAN single point with band energies, 14 runs (9 atoms, 900 k-points, spin-polarised): from 22 s (bands at 168 k-points) to 36 s (bands at 320 k-points) on 16 vCPUs (AMD EPYC), summing to 6.3 min.", "BoltzTraP2, band interpolation and Boltzmann transport, 4 runs (9 atoms, 20 bands): from 19 s (350 irreducible k-points) to 52 s (2,494 irreducible k-points) on 4 vCPUs (Intel Xeon), summing to 2.1 min.", "Together these used 1.8 vCPU-hours."]}}